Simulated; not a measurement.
{"formula": "Fe2VBr8", "space_group": "C2/m", "property": "band gap", "method": {"name": "HSE06, without phonons or spin–orbit coupling", "program": "dft", "known_error": "In our tests on 44 magnetic insulators of 3d metals, HSE06 missed the measured gap, mostly an edge of absorption, by 0.7 eV on average, and was usually too wide."}, "notes": ["Whether the gap is direct is judged in the zone of the magnetic cell, which is twice as large as the crystal's primitive cell and folds its bands.", "HSE06 can hold up moments and open a false gap in a compound that is really a metal, as many with one d electron or a mixed valence are.", "The remaining notes are on the crystal's structure and ground state.", "r²SCAN+U+rVV10 can choose the wrong magnetic order, or give one to a crystal that really has none."], "caution": "The crystal's structure or ground state is in some doubt; see the notes after the results.", "values": {"band_gap_eV": 1.97, "gap_type": "direct", "least_direct_gap_eV": 1.97, "sizes_of_the_largest_moments_within_atomic_spheres_μB": {"Fe": 3.86, "V": 2.43, "Br": 0.17}}, "structure": {"cell": {"a": 13.254, "b": 7.861, "c": 6.216, "beta": 91.97}, "sites": [["Fe", "4i", 0.1686, 0, 0.6236], ["V", "2a", 0, 0, 0], ["Br", "4i", 0.1678, 0, 0.2396], ["Br", "4i", 0.3363, 0, 0.7306], ["Br", "8j", 0.0794, 0.2367, 0.7635]], "relaxed_in": "r²SCAN+U+rVV10 (U = 2.5 eV on Fe and 1 eV on V)", "starting_structure": "a calculated one from the Alexandria database"}, "ground_state": {"method": "r²SCAN+U+rVV10", "program": "dft", "energy_above_hull_meV_per_atom": 73, "band_gap_eV": 1.11, "magnetic_order": "antiferromagnetic"}, "notes_on_the_results": {"notes": ["The remaining notes are on the crystal's structure and ground state.", "The crystal's relaxation moved far from the starting structure."]}, "run_times": {"this_property": ["HSE06 single point with band energies (22 atoms, 18 k-points, bands at 6 k-points, spin-polarised): 80 s on 32 vCPUs (Intel Xeon)."]}}